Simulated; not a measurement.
{"formula": "Ir3Sn7", "space_group": "Im-3m", "property": "vacancy", "of": {"defect": "Ir vacancy", "charge": 0}, "method": {"name": "r²SCAN supercell, relaxed in a fixed cell", "program": "dft", "known_error": "In 25 pure metals the vacancy's energy was 0.3 eV from the measured one on average and up to 1.1 eV off; no alloy or metallic compound was checked, and of magnetic compounds only two oxides, whose O vacancies were 0.3 and 0.9 eV too high."}, "notes": ["It is in a supercell of 60 atoms that repeats every 9.4 Å.", "In the compound the chemical potential of Ir is at most its element's, and wherever it is lower, the vacancy costs less by as much.", "The values leave out spin–orbit coupling.", "The remaining notes are on the crystal's structure and ground state.", "r²SCAN puts grey tin, the reference for Sn, about 0.1 eV per atom too far below white tin, the metal (against the real difference in Mehl et al., arXiv:2010.07168). So a metal's formation energy can be about 0.1 eV too high for each Sn atom, as our fit to measured intermetallics also finds, with a wide scatter. That changes its energy above the hull only where elemental Sn is a competing phase."], "structure": {"cell": {"a": 9.428}, "sites": [["Ir", "12e", 0.342, 0, 0], ["Sn", "12d", 0.25, 0, 0.5], ["Sn", "16f", 0.1648, 0.1648, 0.1648]], "relaxed_in": "r²SCAN", "starting_structure": "a measured one from the Crystallography Open Database"}, "values": {"formation_energy_with_its_atom_put_in_its_element_eV": 2.63, "the_same_with_no_atom_moved_eV": 2.8, "element_as": "fcc Ir (space group Fm-3m)", "change_of_net_moment_muB": 0.0}, "ground_state": {"method": "r²SCAN", "program": "dft", "energy_above_hull_meV_per_atom": 23, "magnetic_order": "none"}, "notes_on_the_results": {"notes": ["Relaxing moves the nearest atoms: 8 Sn by 0.08 Å inwards on average; 1 Ir by 0.03 Å outwards.", "A learned potential (PET-OMat) gave DFT its first guess, and found no other low minimum by pushing the atoms around this vacancy.", "The remaining notes are on the crystal's structure and ground state.", "Spin–orbit coupling takes the ground state's density of states at the Fermi level from 0.09 to 0.18 per eV per atom."]}, "run_times": {"this_property": ["The learned potential PET-OMat, relaxations of a supercell with a vacancy (59 atoms, 1 defect position): 25 s on 16 vCPUs (Intel Xeon).", "r²SCAN relaxation in a fixed cell, 2 runs (16 k-points): 31 s (60 atoms, 4 steps) and 41 s (59 atoms, 5 steps) on 16 vCPUs (AMD EPYC).", "r²SCAN single point, 5 runs: from 29 s (59 atoms, 16 k-points) to 1.9 min (20 atoms, 441 k-points) on 16 vCPUs (AMD EPYC), summing to 6.0 min.", "r²SCAN single point (20 atoms, 48 k-points): 14 s on 4 vCPUs (AMD EPYC).", "Together these used 2.1 vCPU-hours.", "Its runs, timed or not, include those on the perfect crystal, but not any shared ones behind its element's energy."]}}